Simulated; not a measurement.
{"formula": "SrSn3Se4", "space_group": "Pm", "property": "Raman spectrum", "method": {"name": "harmonic modes at Γ, from force constants by displacements in r²SCAN+rVV10, and Born charges and Raman tensors by perturbation theory in r²SCAN, with Placzek's formula for a powder's areas at 532 nm and 300 K, off resonance", "program": "The DFT code, with our own scripts for the modes, their symmetries and their areas", "known_error": "In our tests on 40 insulators, half of 110 measured Raman lines were met within 1.4%, and nine in ten within 7%; the line of largest area was the one that is measured strongest in 8 of 10 crystals (whose spectra we took from memory), and no efficiency was set against a measured one."}, "notes": ["Strongest means of largest area. Widths aren't calculated, and a narrow line may stand taller.", "Only a few kinds of bond are examined in naming a mode's motion, so it may also stretch others.", "Stability away from Γ wasn't calculated.", "The values leave out spin–orbit coupling."], "caution": "Some of these results are doubtful; see the notes after them.", "structure": {"cell": {"a": 4.446, "b": 4.222, "c": 11.818, "beta": 91.96}, "sites": [["Sr", "1a", 0, 0, 0], ["Sn", "1a", 0.2247, 0, 0.5064], ["Sn", "1b", 0.5238, 0.5, 0.7308], ["Sn", "1b", 0.7349, 0.5, 0.2398], ["Se", "1a", 0.3324, 0, 0.2499], ["Se", "1a", 0.9318, 0, 0.7358], ["Se", "1b", 0.4928, 0.5, 0.9598], ["Se", "1b", 0.8277, 0.5, 0.4642]], "relaxed_in": "r²SCAN+rVV10", "starting_structure": "a calculated one from the Open Quantum Materials Database"}, "values": {"lines_allowed_by_symmetry": 21, "strongest_line_cm-1": 117, "strongest_line_percent_of_area": 22, "strongest_line_efficiency_1e-9_per_cm_per_sr": 41000, "total_efficiency_1e-9_per_cm_per_sr": 190000, "lines": [{"frequency_cm-1": 30, "symmetry": "A″", "area_percent_of_strongest": null, "kinetic_energy_and_motion": "Sn 46%, Se 41%"}, {"frequency_cm-1": 34, "symmetry": "A′", "area_percent_of_strongest": null, "kinetic_energy_and_motion": "Se 44%, Sn 35%, Sr 21%"}, {"frequency_cm-1": 47, "symmetry": "A′", "area_percent_of_strongest": null, "kinetic_energy_and_motion": "Sn 63%, Se 28%"}, {"frequency_cm-1": 49, "symmetry": "A″", "area_percent_of_strongest": null, "kinetic_energy_and_motion": "Sn 70%, Se 24%"}, {"frequency_cm-1": 54, "symmetry": "A″", "area_percent_of_strongest": 27, "kinetic_energy_and_motion": "Sn 41%, Se 32%, Sr 27%"}, {"frequency_cm-1": 57, "symmetry": "A′", "area_percent_of_strongest": 16, "kinetic_energy_and_motion": "Sn 58%, Se 26%, Sr 15%"}, {"frequency_cm-1": 63, "symmetry": "A′", "area_percent_of_strongest": 16, "kinetic_energy_and_motion": "Sn 60%, Se 36%"}, {"frequency_cm-1": 77, "symmetry": "A′", "area_percent_of_strongest": 23, "kinetic_energy_and_motion": "Sn 59%, Se 34%"}, {"frequency_cm-1": 102, "symmetry": "A′", "area_percent_of_strongest": 29, "kinetic_energy_and_motion": "Se 58%, Sn 30%; stretches Sn–Se"}, {"frequency_cm-1": 108, "symmetry": "A″", "area_percent_of_strongest": 43, "kinetic_energy_and_motion": "Se 66%, Sn 34%; stretches Sn–Se"}, {"frequency_cm-1": 114, "symmetry": "A′", "area_percent_of_strongest": 62, "kinetic_energy_and_motion": "Sr 57%, Se 26%, Sn 17%"}, {"frequency_cm-1": 117, "symmetry": "A″", "area_percent_of_strongest": 100, "kinetic_energy_and_motion": "Se 60%, Sn 40%; stretches Sn–Se"}, {"frequency_cm-1": 132, "symmetry": "A″", "area_percent_of_strongest": 12, "kinetic_energy_and_motion": "Se 78%, Sn 22%; stretches Sn–Se"}, {"frequency_cm-1": 133, "symmetry": "A′", "area_percent_of_strongest": 7, "kinetic_energy_and_motion": "Se 89%; stretches Sn–Se"}, {"frequency_cm-1": 140, "symmetry": "A′", "area_percent_of_strongest": 13, "kinetic_energy_and_motion": "Se 64%, Sn 35%; stretches Sn–Se"}, {"frequency_cm-1": 144, "symmetry": "A′", "area_percent_of_strongest": 35, "kinetic_energy_and_motion": "Se 64%, Sn 35%; stretches Sn–Se"}, {"frequency_cm-1": 150, "symmetry": "A″", "area_percent_of_strongest": 11, "kinetic_energy_and_motion": "Se 57%, Sr 43%"}, {"frequency_cm-1": 153, "symmetry": "A′", "area_percent_of_strongest": 11, "kinetic_energy_and_motion": "Se 64%, Sn 30%; stretches Sn–Se"}, {"frequency_cm-1": 156, "symmetry": "A′", "area_percent_of_strongest": 16, "kinetic_energy_and_motion": "Se 56%, Sr 34%"}, {"frequency_cm-1": 165, "symmetry": "A′", "area_percent_of_strongest": 33, "kinetic_energy_and_motion": "Se 62%, Sn 37%; stretches Sn–Se"}, {"frequency_cm-1": 199, "symmetry": "A′", "area_percent_of_strongest": 2, "kinetic_energy_and_motion": "Se 65%, Sn 33%; stretches Sn–Se"}], "optical_modes_by_where_symmetry_allows_them": {"Raman and infrared": "14A′ + 7A″"}, "mean_electronic_permittivity": 13.34}, "ground_state": {"method": "r²SCAN+rVV10", "program": "dft", "energy_above_hull_meV_per_atom": 31, "magnetic_order": "none"}, "notes_on_the_results": {"notes": ["Its lines under 50 cm⁻¹ aren't counted among the strongest, in the shares or in the efficiencies. They lie close to the laser's own line, and their areas go nearly as the inverse square of an unsure frequency. As calculated, and in percent of the strongest line above 50 cm⁻¹, those areas are 48 at 30, 27 at 34, 4 at 47 and 2 at 49 cm⁻¹.", "In the vibration at 117 cm⁻¹, with the largest move of an atom taken as 0.1 Å, the first-order changes of length include −0.13 to +0.13 Å for Sn–Se (2.67 to 3.09 Å long, and changing most at 2.77).", "For the three strongest lines above 50 cm⁻¹, the sites with at least 15% of the kinetic energy are: Se1 (42%) and Sn3 (30%) in the A″ line at 117 cm⁻¹; Sr (57%) and Se1 (21%) in the A′ line at 114 cm⁻¹; Se2 (60%) and Sn2 (30%) in the A″ line at 108 cm⁻¹. An element's sites are numbered in the structure's order.", "With a least direct gap of only 0.78 eV in r²SCAN+rVV10, the Raman strengths are rough, and in our test a gap of 1.2 eV gave ZnO the wrong strongest line. They grow fast as a gap narrows, so any error in the gap shows in them, and a laser of 2.33 eV that is near the real gap, or above it, gives other strengths, by resonance.", "Polar modes are given at their transverse frequencies, with only the Raman area that is scattered within about 15 cm⁻¹ of those. Their longitudinal and oblique waves scatter at other frequencies, up to 205 cm⁻¹, and are left out of the lines, the total and the shares.", "The remaining notes are on the crystal's structure and ground state.", "At its size, the gap in r²SCAN+rVV10 is typically 20 to 40% too narrow, by our tests, and can be under half the real one."]}, "run_times": {"this_property": ["r²SCAN+rVV10 finite-difference Γ-point phonons with their ground state (8 atoms, 196 k-points): 2.2 min on 16 vCPUs (AMD EPYC).", "r²SCAN DFPT permittivity and Born charges with their ground state (8 atoms, 196 k-points, 1,050-point k-mesh for the density and further k-points of its own for the field's response): 1.7 min on 16 vCPUs (AMD EPYC).", "r²SCAN DFPT Raman tensors and χ⁽²⁾ with their ground state (8 atoms, 60 k-points, 360-point k-mesh for the density and further k-points of its own for the field's response): 37 min on 16 vCPUs (Intel Xeon).", "Together these used 11 vCPU-hours."]}}